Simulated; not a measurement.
{"formula": "Sb", "space_group": "R-3m", "property": "relaxed structure and ground state", "method": {"name": "BEEF-vdW", "program": "VASP 6.6.1", "in_general": "The crystal is relaxed with density functional theory in VASP, a plane-wave PAW code, using BEEF-vdW, a nonlocal van der Waals functional that was trained on molecules, solids and surfaces, with spin. DFT starts from a learned potential's guess (PET-MAD or PET-OMat) where that lies near the starting structure, and from the starting structure too where the guess goes far. A few collinear magnetic orders are tried wherever a moment survives, and the relaxation keeps the starting symmetry unless such an order lowers it. All this is at 0 K, for perfectly ordered crystals, without zero-point energy, spin–orbit coupling or a Hubbard U. VASP gives the energies, forces and stresses, and our own optimiser moves the atoms and the cell, with the stress corrected for the finite cutoff."}, "values": {"volume_Å3_per_atom": 34.25, "density_g_per_cm3": 5.9, "formation_energy_eV_per_atom": 0.0, "band_gap_eV": 0.0, "magnetic_order": "none"}, "structure": {"cell": {"a": 4.386, "c": 12.333}, "sites": [["Sb", "6c", 0, 0, 0.2285]], "relaxed_in": "BEEF-vdW", "starting_structure": "a measured one from the Crystallography Open Database", "before_relaxation": {"space_group": "R-3m", "cell": {"a": 4.308, "c": 11.274}, "sites": [["Sb", "6c", 0, 0, 0.2335]]}}, "measured": ["Measured at 299 K: a = 4.308 Å and c = 11.274 Å (Schiferl and Barrett, Journal of Applied Crystallography, 1969; COD 9009655). The relaxed volume is 13.4% larger. In the measured cell, the relaxed fractional coordinates put every atom within 0.06 Å of its measured place."], "notes_on_the_results": {"notes": ["Relaxed Sb: space group R-3m, 2 atoms in the primitive cell, 34.25 Å³ per atom, 5.90 g/cm³", "Neighbours: Sb has 3 Sb at 2.96 Å [trigonal pyramid].", "The strongest bonds, judged by their lengths, form layers, and the shortest contact between those is Sb–Sb at 3.62 Å.", "Formation energy: 0.000 eV per atom, from rhombohedral Sb (space group R-3m).", "Magnetism: no moments survive from a start with parallel spins.", "Band gap (BEEF-vdW): none, as the valence and conduction bands overlap, by at least 0.34 eV. The density of states at the Fermi level, averaged over about 0.1 eV, is 0.10 per eV per atom."]}, "run_times": {"this_calculation": ["VASP, BEEF-vdW single point (2 atoms, 108 k-points, spin-polarised, light settings): 21 s on 16 vCPUs (AMD EPYC).", "The learned potential PET-OMat, finite-difference Hessian to precondition DFT's relaxation, 3 runs (2 atoms): 8 s each on 4 vCPUs (Intel Xeon), summing to 24 s.", "VASP, BEEF-vdW relaxation, 3 runs (2 atoms): from 72 s (320 k-points, 4 steps) to 2.7 min (12×12×12 k-mesh, 3 steps) on 16 vCPUs, summing to 5.6 min.", "VASP, BEEF-vdW single point with band energies (2 atoms, 9×9×9 k-mesh, bands at 843 k-points): 85 s on 16 vCPUs (Intel Xeon).", "Together these used 2.0 vCPU-hours."]}}